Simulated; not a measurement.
{"formula": "LaCu2Au10", "space_group": "Fmmm", "property": "optical response and colour of a metal", "method": {"name": "r²SCAN", "program": "dft", "known_error": "In our tests on 21 metals, its reflectance near 633 nm missed the measured one by 4 percentage points in the median, but by 19 to 28 in copper, TiN and AuAl₂, and in an earlier test by 38 in VN."}, "notes": ["The spectrum is that of independent particles, without local fields or spin–orbit coupling. The free electrons' damping isn't calculated, but taken as 0.1 eV. The transitions between bands are smeared by 0.1 eV, and their lifetimes, which would smooth peaks and dips, are left out.", "A reflectance is a flat surface's at normal incidence, and the colour is that of its mirror reflection in daylight. They and ε are means over polarisations. The film is free-standing and has that mean ε, and the sunlight is AM1.5G. The sphere is far smaller than the wavelength, and a value for a range is a mean over photon energy.", "r²SCAN puts the filled d bands of Au too high, so any transitions from them begin too low, in a true metal by some tenths of an eV. r²SCAN misplaces the f levels of La, so the transitions from or to them are unreliable.", "The lowest plasmon is taken as the first energy at which ε₁ rises through zero with an ε₂ under 2, or under 5 if that zero is sharp."], "values": {"unscreened_plasma_energy_of_free_electrons_eV": 4.55, "least_unscreened_plasma_energy_over_polarisations_eV": 4.03, "polarisation_of_plasmon_and_onset": "along b", "lowest_plasmon_eV": null, "interband_onset_eV": null, "reflectance_percent": {"450 nm": 50, "550 nm": 59, "633 nm": 66, "650 nm": 67}, "permittivity_at_633_nm": {"ε1": -9.8, "ε2": 14}, "interband_ε2": {"0.5 eV": 109, "0.75 eV": 77, "1 eV": 49, "1.25 eV": 31, "1.5 eV": 21, "2 eV": 13, "3 eV": 9.3, "5 eV": 5.3}, "plasmonic_quality_−ε1/ε2_at_633_nm": 0.71, "colour_CIELAB": {"L*": 82, "a*": 2, "b*": 9, "C*": 9}, "sunlight_absorbed_by_an_opaque_piece_percent": 32, "daylight_through_a_10_nm_film_percent": 33, "width_of_hyperbolic_range_eV": 0.0, "absorption_of_a_small_sphere_in_water_um2_per_um3": {"400 to 700 nm": 23, "700 to 1350 nm": 3.6}, "mean_interband_ε2_from_800_to_2500_nm": 54}, "structure": {"cell": {"a": 5.433, "b": 13.031, "c": 13.404}, "sites": [["La", "4a", 0, 0, 0], ["Cu", "8e", 0.25, 0.25, 0], ["Au", "8d", 0.25, 0, 0.25], ["Au", "16m", 0, 0.1123, 0.3962], ["Au", "16m", 0, 0.1787, 0.1628]], "relaxed_in": "r²SCAN", "starting_structure": "a calculated one from the Alexandria database"}, "ground_state": {"method": "r²SCAN", "program": "dft", "energy_above_hull_meV_per_atom": 9, "magnetic_order": "none"}, "notes_on_the_results": {"notes": ["The free electrons' plasma energy is 4.55 eV (4.0 along a, 5.0 along b and 4.6 along c). The plasmon is given for light polarised along b, where the crystal conducts best. That polarisation's ε₁ first rises through zero at 6.78 eV, but with an ε₂ of 3.4 that is too damped to count as a plasmon. With such a loss a zero counts only if its width is under a fifth of its energy, and this one's width is 5.38 eV. That polarisation has no plasmon up to 23 eV.", "For light polarised along b, the ε₂ of the transitions between bands is already over 1 at 0.3 eV, the lowest energy that is looked at, so no onset is given.", "At 633 nm, depending on the polarisation, it reflects 62% along a, 69% along b and 67% along c, a contrast of 8 points by the unrounded values.", "The absorption of a small sphere of it in water has no strong, clear peak between 0.5 and 5 eV, but rises to 88 μm² per μm³ by 5 eV. The sphere's plasmon needs ε₁ near −3.5 and a small ε₂.", "From 3.81 eV to 4.10 eV, ε₁ is negative for one polarisation and positive for another, and that is the widest of several such stretches. But to count as hyperbolic it has to be larger in size than ε₂ in both, and no such range is 0.05 eV wide. Within that stretch it comes nearest at 3.92 eV, where ε is −3.1 + 8.7i along a, −1.5 + 7.9i along b and 0.47 + 7.7i along c."]}, "run_times": {"this_property": ["r²SCAN single point with independent-particle optics (13 atoms, 256 k-points, 128-point k-mesh for the optics, 203 bands, k·p interpolation between the k-points): 96 s on 4 vCPUs (AMD EPYC)."]}}